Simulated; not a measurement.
{"material": "amorphous SiO₂/largely crystalline HfO₂ with an oxide layer of 75% Ge and 25% Sr", "family": "dipole layers between amorphous silica and largely crystalline hafnia", "design": {"dopant": "Ge", "codopant": "Sr", "share": 25}, "added_cations_1e14_per_cm2": {"Ge": 5.44, "Sr": 1.81}, "method": "Learned potentials made this structure. NEP89 quenched the two films, and PET-MAD relaxed them, and then, with every mass set to 25 u, melted the middle of the stack at 5000 K, held it at 3200 K for 4.5 ps, cooled it to 1400 K in 9 ps and then to 100 K, and relaxed it. r²SCAN at 500 eV (PAW, Γ point, dipole correction) then relaxed it for up to 12 steps, towards 0.12 eV/Å. Atoms tagged 0 stayed where the potentials put them, and those tagged 2 moved as one body. The undoped stacks' and crystalline oxides' values were calculated beforehand in the DFT code, with the same PAW files. A threshold shift is the vacuum step of a blank, which is the same stack with a layer of HfO₂, less this stack's.", "check_against_measurements": "This method missed its check: for six elements, differences between mean shifts were 0.32 V off, where 0.25 was allowed and predicting no change gives 0.44. That supports a large change's direction, and not its size. The other quantities are unchecked. No measured shift was compared for Ge. Measured with Sr alone, in other stacks: the most negative of five caps of unknown dose (Kirsch et al., Applied Physics Letters, 2008), whose shifts were 0.25 to 0.6 V in size (Sivasubramani et al., VLSI Symposium 2007).", "limits": "There is no silicon channel, gate metal or fixed charge, and the layer was put at the interface by hand. The potentials have no explicit long-range electrostatics. PET-MAD's energies favour large dipoles more than r²SCAN's do, so it probably exaggerates differences between layers. The slab's free faces can set its gap. The melt's height is fixed by an assumed volume for each oxide, which the added thickness mostly repeats.", "note": "This is one small glass. Its step scatters from glass to glass by 0.6 to 1.2 V, depending on the layer, so only the mean of many is a prediction. A state's shares are as the DFT code divides it among the atoms, and another division would give other shares.", "zero_of_the_shifts": "The blank only adds HfO₂ to HfO₂, which should shift nothing, yet its vacuum step lies 0.26 ± 0.05 V from that of the stack with no layer, for an unknown cause. So the zero of these shifts is unsure by about that much, and those from the blank were mostly more negative than the measured ones.", "threshold_shift_of_all_cells_V": {"mean": -0.5, "standard_error": 0.07, "cells": 128, "mean_from_the_stack_with_no_layer": -0.235}, "r2SCAN": {"vacuum_step_hafnia_less_silica_eV": 0.009, "slab_gap_eV": 3.472, "highest_filled_state_shares": {"O": 0.94, "Si": 0.0, "Hf": 0.06, "Ge": 0.0, "Sr": 0.0}, "lowest_empty_state_shares": {"O": 0.63, "Si": 0.07, "Hf": 0.05, "Ge": 0.23, "Sr": 0.02}, "threshold_shift_V": -1.598, "largest_force_left_eV_per_angstrom": 0.113, "dopants": {"Ge": {"effective_coordination_number": 3.97, "oxygen_bond_angstrom": 1.748, "share_of_its_oxygens_on_Si": 0.4, "share_of_its_oxygens_on_Hf": 0.4}, "Sr": {"effective_coordination_number": 6.4, "oxygen_bond_angstrom": 2.567, "share_of_its_oxygens_on_Si": 0.07, "share_of_its_oxygens_on_Hf": 0.73}}, "Si_O_Si_bridges": 43, "oxygens_on_one_Si": 10, "O_O_bonds": 0}, "structure_from_the_learned_potentials": {"cell_angstrom": [10.5, 10.5, 29.0], "elements": "O Si O O Si O O O O O O O Si Si O O Si Si O O Si O O O O O O Si Si O Si Si O Si Si Si O Si O O O Si Si O O O O O Si Si O O Si Si O O O O O O Si O O O O Si O O O O Si O O O O Hf O O Hf O O O O O O O Hf O O O O O O Hf O O O O Hf O O O Hf Hf O O Hf Hf O O O O O O O O Hf O Hf O Hf Hf O Hf O Hf O Hf O Hf Hf O Hf O O Hf O Hf Hf O O Hf O Hf O Ge Sr Ge O Ge O O O Ge O O Ge O O O O Ge O Sr O O", "tags": "1110101000100111000001001001111110110001010111110001001000010100101100101222221122111122212121221122121111222111111212221222212121112121222112111111111111111111111111", "positions_angstrom": [[2.245, 8.211, 10.377], [9.928, 8.874, 15.276], [0.102, 3.806, 12.309], [10.174, 3.996, 5.177], [6.225, 2.446, 11.528], [6.128, 1.006, 5.654], [5.7, 1.729, 10.167], [4.032, 7.667, 8.278], [0.287, 7.834, 7.492], [8.171, 8.088, 7.842], [6.518, 9.966, 11.558], [9.475, 1.37, 5.568], [5.433, 10.312, 6.549], [2.754, 4.736, 9.363], [8.707, 0.56, 12.132], [7.104, 9.849, 14.148], [9.619, 8.668, 8.242], [2.504, 10.096, 6.81], [2.319, 4.42, 5.555], [2.261, 8.677, 6.008], [0.765, 8.012, 5.948], [6.881, 7.072, 9.89], [1.303, 0.606, 6.437], [10.314, 9.224, 5.337], [7.973, 7.423, 12.236], [5.412, 8.695, 6.231], [7.575, 3.194, 5.478], [0.944, 7.257, 10.24], [4.987, 9.434, 11.639], [4.038, 5.102, 10.294], [6.604, 7.028, 11.476], [8.766, 1.549, 10.82], [10.054, 4.297, 9.818], [4.936, 7.294, 6.974], [4.601, 4.94, 11.802], [0.448, 3.371, 10.774], [6.409, 2.52, 7.781], [6.594, 1.3, 8.842], [6.242, 6.45, 7.421], [1.964, 3.511, 10.176], [8.523, 5.543, 8.4], [7.277, 0.155, 12.8], [10.264, 0.127, 6.221], [8.074, 0.988, 9.46], [10.136, 8.184, 9.739], [0.4, 7.789, 16.066], [6.106, 5.553, 11.893], [5.282, 7.869, 11.968], [9.132, 2.937, 5.885], [0.816, 5.0, 5.809], [6.099, 10.469, 8.032], [1.675, 5.988, 9.462], [6.217, 2.586, 6.156], [9.75, 4.507, 8.274], [10.056, 8.583, 13.667], [9.269, 3.171, 7.489], [0.504, 5.069, 7.407], [4.152, 6.164, 6.097], [0.719, 6.55, 5.244], [4.414, 9.534, 10.151], [3.755, 4.588, 6.328], [10.404, 3.367, 14.974], [2.544, 9.824, 8.402], [3.454, 4.271, 7.891], [10.328, 1.876, 10.598], [7.463, 6.754, 8.414], [5.036, 3.382, 12.093], [7.789, 2.854, 11.196], [3.888, 0.28, 6.408], [4.923, 3.544, 5.829], [3.323, 8.744, 9.29], [9.679, 10.195, 7.684], [8.441, 8.37, 15.809], [2.882, 2.372, 21.804], [0.156, 2.364, 21.998], [4.286, 7.613, 22.294], [2.914, 0.615, 23.754], [8.166, 0.615, 23.755], [8.182, 5.687, 19.618], [4.002, 9.127, 17.65], [0.15, 5.86, 22.003], [8.16, 4.114, 23.769], [1.875, 4.0, 19.329], [6.45, 3.563, 16.688], [3.15, 6.924, 15.402], [6.991, 3.875, 19.534], [9.533, 4.11, 22.294], [2.91, 4.112, 23.764], [0.475, 0.609, 23.813], [2.128, 1.754, 13.656], [2.873, 5.858, 21.806], [4.181, 7.318, 20.067], [8.123, 5.858, 21.808], [5.381, 4.083, 18.375], [8.133, 2.374, 21.808], [0.156, 9.358, 21.995], [5.183, 4.845, 14.772], [6.578, 6.065, 18.411], [1.624, 2.363, 23.386], [8.163, 7.611, 23.759], [4.059, 5.651, 17.986], [5.721, 7.618, 23.823], [5.111, 7.499, 18.292], [0.231, 0.635, 17.597], [1.406, 1.23, 19.093], [9.431, 4.158, 20.097], [4.286, 4.114, 22.293], [6.875, 2.366, 23.391], [5.402, 9.363, 22.002], [4.406, 2.257, 18.169], [6.933, 0.91, 19.332], [1.379, 6.709, 18.742], [9.074, 7.634, 19.995], [4.255, 4.116, 20.166], [9.256, 9.566, 18.159], [0.471, 7.612, 23.818], [6.042, 3.062, 14.855], [5.726, 0.614, 23.816], [9.538, 7.609, 22.291], [5.719, 4.114, 23.822], [8.052, 9.629, 19.725], [4.292, 0.616, 22.29], [2.911, 7.611, 23.761], [6.87, 5.863, 23.394], [5.407, 2.367, 22.001], [8.38, 2.355, 19.63], [5.399, 5.866, 22.007], [2.501, 8.573, 16.394], [2.88, 9.362, 21.805], [2.837, 5.728, 19.687], [10.349, 7.788, 18.164], [1.28, 9.308, 17.829], [1.622, 9.359, 23.386], [6.27, 8.964, 19.057], [8.132, 9.362, 21.806], [2.889, 2.268, 19.687], [0.468, 4.11, 23.82], [9.543, 0.61, 22.288], [6.873, 9.363, 23.388], [4.169, 0.64, 20.154], [5.958, 7.824, 16.243], [1.619, 5.858, 23.39], [4.576, 1.727, 14.871], [5.197, 0.297, 18.449], [2.426, 4.24, 15.287], [9.607, 7.157, 12.794], [0.334, 4.162, 17.615], [6.868, 9.254, 15.827], [9.4, 2.169, 17.948], [1.564, 2.714, 15.013], [9.323, 0.64, 20.256], [6.358, 0.138, 16.691], [4.093, 10.288, 12.672], [3.528, 5.439, 14.621], [9.44, 5.826, 13.943], [3.462, 5.441, 12.839], [3.47, 0.659, 14.068], [10.263, 10.373, 15.671], [6.442, 1.581, 12.936], [1.467, 1.967, 16.558], [9.22, 6.037, 17.868], [9.498, 4.07, 13.664], [2.83, 9.922, 15.083], [7.504, 5.958, 15.96], [7.852, 3.674, 14.083], [0.363, 6.724, 11.667]]}, "structure_after_r2SCAN": {"cell_angstrom": [10.5, 10.5, 29.0], "elements": "O Si O O Si O O O O O O O Si Si O O Si Si O O Si O O O O O O Si Si O Si Si O Si Si Si O Si O O O Si Si O O O O O Si Si O O Si Si O O O O O O Si O O O O Si O O O O Si O O O O Hf O O Hf O O O O O O O Hf O O O O O O Hf O O O O Hf O O O Hf Hf O O Hf Hf O O O O O O O O Hf O Hf O Hf Hf O Hf O Hf O Hf O Hf Hf O Hf O O Hf O Hf Hf O O Hf O Hf O Ge Sr Ge O Ge O O O Ge O O Ge O O O O Ge O Sr O O", "tags": "1110101000100111000001001001111110110001010111110001001000010100101100101222221122111122212121221122121111222111111212221222212121112121222112111111111111111111111111", "positions_angstrom": [[2.267, 8.217, 10.37], [10.559, 8.643, 15.216], [0.378, 3.587, 12.21], [10.174, 3.996, 5.177], [6.405, 2.326, 11.534], [6.128, 1.006, 5.654], [5.764, 1.66, 10.194], [4.032, 7.667, 8.278], [0.287, 7.834, 7.492], [8.171, 8.088, 7.842], [6.738, 9.836, 11.421], [9.475, 1.37, 5.568], [5.433, 10.312, 6.549], [2.853, 4.726, 9.371], [8.945, 0.433, 11.921], [7.545, 9.614, 13.971], [9.619, 8.668, 8.242], [2.504, 10.096, 6.81], [2.319, 4.42, 5.555], [2.261, 8.677, 6.008], [0.765, 8.012, 5.948], [6.972, 7.079, 9.909], [1.303, 0.606, 6.437], [10.314, 9.224, 5.337], [8.195, 7.273, 12.265], [5.412, 8.695, 6.231], [7.575, 3.194, 5.478], [1.009, 7.223, 10.172], [5.205, 9.326, 11.591], [4.136, 5.012, 10.336], [6.803, 6.938, 11.506], [8.9, 1.475, 10.658], [10.125, 4.29, 9.802], [4.936, 7.294, 6.974], [4.807, 4.819, 11.802], [0.568, 3.286, 10.638], [6.409, 2.52, 7.781], [6.594, 1.3, 8.842], [6.242, 6.45, 7.421], [2.066, 3.456, 10.057], [8.523, 5.543, 8.4], [7.564, -0.019, 12.653], [10.264, 0.127, 6.221], [8.111, 0.966, 9.336], [10.176, 8.162, 9.723], [1.03, 7.556, 15.99], [6.309, 5.44, 11.817], [5.501, 7.788, 12.02], [9.132, 2.937, 5.885], [0.816, 5.0, 5.809], [6.099, 10.469, 8.032], [1.805, 5.991, 9.395], [6.217, 2.586, 6.156], [9.75, 4.507, 8.274], [10.561, 8.374, 13.583], [9.269, 3.171, 7.489], [0.504, 5.069, 7.407], [4.152, 6.164, 6.097], [0.719, 6.55, 5.244], [4.517, 9.424, 10.151], [3.755, 4.588, 6.328], [10.837, 3.212, 14.913], [2.544, 9.824, 8.402], [3.454, 4.271, 7.891], [10.437, 1.822, 10.338], [7.463, 6.754, 8.414], [5.25, 3.271, 12.115], [7.935, 2.756, 11.112], [3.888, 0.28, 6.408], [4.923, 3.544, 5.829], [3.349, 8.75, 9.298], [9.679, 10.195, 7.684], [9.043, 8.159, 15.659], [3.763, 2.019, 21.718], [1.038, 2.01, 21.912], [5.168, 7.26, 22.208], [3.796, 0.262, 23.668], [9.047, 0.262, 23.669], [8.976, 5.343, 19.554], [4.74, 8.864, 17.596], [1.031, 5.507, 21.917], [9.041, 3.761, 23.683], [2.687, 3.686, 19.364], [7.154, 3.338, 16.593], [3.79, 6.698, 15.494], [7.806, 3.557, 19.436], [10.414, 3.757, 22.208], [3.792, 3.759, 23.678], [1.357, 0.255, 23.727], [2.566, 1.625, 13.604], [3.755, 5.504, 21.72], [5.006, 6.996, 19.993], [9.005, 5.505, 21.722], [6.164, 3.804, 18.328], [9.014, 2.021, 21.722], [1.038, 9.005, 21.909], [5.633, 4.563, 14.766], [7.347, 5.778, 18.37], [2.505, 2.01, 23.3], [9.044, 7.258, 23.673], [4.834, 5.337, 17.91], [6.603, 7.265, 23.738], [5.861, 7.212, 18.202], [0.908, 0.333, 17.572], [2.234, 0.959, 18.933], [10.246, 3.822, 20.005], [5.168, 3.761, 22.207], [7.756, 2.013, 23.305], [6.284, 9.01, 21.916], [5.207, 1.958, 18.1], [7.733, 0.567, 19.27], [2.178, 6.368, 18.627], [9.902, 7.289, 19.922], [5.091, 3.798, 20.091], [9.958, 9.197, 18.044], [1.353, 7.258, 23.732], [6.531, 2.819, 14.843], [6.607, 0.261, 23.73], [10.419, 7.256, 22.205], [6.6, 3.761, 23.736], [8.836, 9.294, 19.655], [5.173, 0.263, 22.204], [3.792, 7.258, 23.675], [7.751, 5.51, 23.308], [6.289, 2.014, 21.915], [9.155, 2.013, 19.587], [6.281, 5.513, 21.921], [3.182, 8.362, 16.396], [3.762, 9.008, 21.719], [3.638, 5.416, 19.621], [11.103, 7.448, 18.119], [1.979, 9.002, 17.847], [2.504, 9.005, 23.3], [7.066, 8.651, 18.916], [9.014, 9.008, 21.72], [3.714, 1.942, 19.617], [1.35, 3.757, 23.734], [10.424, 0.257, 22.202], [7.754, 9.01, 23.302], [4.992, 0.312, 20.072], [6.609, 7.554, 16.128], [2.5, 5.505, 23.304], [5.006, 1.555, 14.909], [5.988, -0.005, 18.371], [2.831, 4.078, 15.341], [9.855, 7.015, 12.779], [1.114, 3.843, 17.679], [7.472, 9.005, 15.672], [10.111, 1.863, 17.884], [1.988, 2.558, 14.963], [10.169, 0.284, 20.131], [7.043, -0.084, 16.541], [4.398, 10.236, 12.62], [4.005, 5.207, 14.688], [9.787, 5.639, 13.886], [3.772, 5.32, 12.929], [3.879, 0.534, 14.088], [10.938, 10.128, 15.625], [6.719, 1.401, 12.88], [2.015, 1.737, 16.461], [9.977, 5.705, 17.792], [9.893, 3.881, 13.617], [3.357, 9.734, 15.08], [8.199, 5.693, 15.964], [8.269, 3.41, 13.94], [0.46, 6.544, 11.53]]}, "run_times": ["melt and quench of 2 cells with the learned potential PET-MAD, 64 runs (166 atoms): 2,012 to 7,295 s each on 4 vCPUs (AMD EPYC, Intel Xeon).", "r²SCAN relaxation, 128 runs (166 atoms): 103 to 1,021 s each on 16 vCPUs (AMD EPYC, Intel Xeon).", "HSE06 single point, 4 runs (166 atoms): 735 to 802 s each on 16 vCPUs (AMD EPYC, Intel Xeon)."]}